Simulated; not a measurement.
{"formula": "TiNi2Al3", "space_group": "P4/mmm", "property": "magnetic ground state among collinear orders", "method": {"name": "r²SCAN", "program": "dft", "known_error": "On metals with no moment on V to Ni or in an f shell in our tests, it told rightly whether a magnet has a net moment or is an antiferromagnet in 4 of 7, gave moments to 7 of 18 that have no magnetic order, and made weak magnets' moments several times too large. Its competing phases and elements may have used any of our builds. Put on one zero, their energies agreed within 0.13 meV per atom in nine of ten, but about one magnetic run in fifty ended in another state."}, "notes": ["The moments are spins alone, and a site's is that within a sphere whose radius is about 0.4 of its atom's shortest bond."], "caution": "Some of these results are doubtful; see the notes after them.", "values": {"magnetic_order": "antiferromagnetic", "kind_of_order_is_decided_in_this_method": false, "net_moment_μB_per_formula_unit": 0.0, "site_moments_μB": {"Ti": [0.2, -0.2]}, "list_of_orders": [{"order": "the ground state's order (spins opposed in all of the Ti–Ti pairs at 2.86 Å)", "energy_meV_per_magnetic_atom": -3.4}, {"order": "no moments", "energy_meV_per_magnetic_atom": 0}]}, "structure": {"cell": {"a": 2.853, "c": 9.694}, "sites": [["Ti", "1a", 0, 0, 0], ["Ni", "2g", 0, 0, 0.3525], ["Al", "1d", 0.5, 0.5, 0.5], ["Al", "2h", 0.5, 0.5, 0.2034]], "relaxed_in": "r²SCAN", "starting_structure": "a calculated one from the Alexandria database"}, "ground_state": {"method": "r²SCAN", "program": "dft", "energy_above_hull_meV_per_atom": 17}, "notes_on_the_results": {"notes": ["By their coarse meshes of k-points, the list's energies can be several meV off.", "The magnetic order is undecided, since the lowest states are too close to rank with confidence. The values are for one of them. Spins are opposed in all of the Ti–Ti pairs at 2.85 Å and in none at 4.04 Å. The spins form alternating (110) layers, 2.0 Å apart. Only some starts reach its moments, and DFT often gives such a metal moments that the real one lacks, so this one's may not be real.", "This is the lowest state found from eight collinear starts. The list's distances and energies, per Ti, are from rougher runs with fewer k-points, on the structure relaxed from parallel spins. With the two compared states relaxed and with the full k-points, this state lies 0.5 meV per Ti below the state without moments."]}}